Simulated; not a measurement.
{"formula": "GeTeSe", "space_group": "Pmm2", "property": "electric field gradients and quadrupole couplings", "method": {"name": "r²SCAN+rVV10", "program": "dft", "known_error": "In our tests on 74 crystals, 83 quadrupole couplings of various elements lay typically 10% from the measured ones, and within 25% four times in five, though small ones can be far off."}, "notes": ["The gradients are for atoms at rest. Vzz is the tensor's principal value of largest size. A coupling is the size of eQVzz/h, for the isotope's tabulated quadrupole moment Q (Stone, IAEA, INDC(NDS)-0833, 2021).", "Spin–orbit coupling is left out, which can move the gradients at and beside Te. In our tests it moved some heavy elements' by next to nothing, and Bi's in Bi₂Se₃ by over half."], "caution": "Some of these results are doubtful; see the notes after them.", "values": {"sites": {"Ge": {"Vzz_1e21_V_per_m2": 0.52, "asymmetry": 0.08, "Vzz_axis": "along a", "isotope": "73Ge", "quadrupole_coupling_size_MHz": 2.44, "highest_NQR_line_MHz": 0.407}, "Te": {"Vzz_1e21_V_per_m2": -53.3, "asymmetry": 0.28}, "Se": {"Vzz_1e21_V_per_m2": -43.1, "asymmetry": 0.29}}}, "structure": {"cell": {"a": 3.701, "b": 3.928, "c": 5.898}, "sites": [["Ge", "1a", 0, 0, 0], ["Te", "1b", 0, 0.5, 0.2921], ["Se", "1c", 0.5, 0, 0.7395]], "relaxed_in": "r²SCAN+rVV10", "starting_structure": "a calculated one from the Alexandria database"}, "ground_state": {"method": "r²SCAN+rVV10", "program": "dft", "energy_above_hull_meV_per_atom": 71, "magnetic_order": "none"}, "notes_on_the_results": {"notes": ["By Löwdin's projections, Ge's p orbital along the axis of Vzz holds 0.76 electrons, and the two across it 0.80 each on average. These counts move charge from anions to cations, so they compare only between sites with like neighbours, and to about 0.03 electron. In our tests an imbalance of under 0.2 electron followed the gradient poorly.", "At Te and Se, a coarser mesh of k-points may change the gradient by up to a quarter, or by 0.04 × 10²¹ V/m² where it is small."]}, "run_times": {"this_property": ["r²SCAN+rVV10 single point with electric field gradients, 2 runs (3 atoms): 14 s (4,500 k-points) and 35 s (11,704 k-points) on 16 vCPUs (AMD EPYC).", "r²SCAN+rVV10 single point (3 atoms, 2,304 k-points): 40 s on 4 vCPUs (AMD EPYC).", "Together these used 16 vCPU-minutes."]}}